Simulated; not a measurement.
{"formula": "C2H6Cd", "space_group": "P2_1/c", "property": "relaxed structure and formation energy", "method": {"name": "r²SCAN+rVV10", "program": "dft", "known_error": "On molecular and organic crystals with hydrogen in our tests, none with a Hubbard U, it put 14 formation energies 0.1 eV per atom below their measured enthalpies, and made volumes 5% too small, on average. Its competing phases and elements may have used any of our builds. Put on one zero, their energies agreed within 0.13 meV per atom in nine of ten, but about one magnetic run in fifty ended in another state."}, "notes": ["The hull is built from a list of measured and predicted phases of these elements, in the same method. Most of those were relaxed by a learned potential and then loosely by DFT, which in a few left the potential's cell as it was.", "The formation energy leaves out zero-point energy, which matters with so much hydrogen.", "The cohesive energy is relative to free atoms, and not to free molecules.", "An organic compound can lie far above the hull and still keep, since its bonds change only over high barriers.", "The groups are judged by their atoms' distances, and leave out bonds to metals.", "A label such as C1 counts that element's sites, in the structure's order.", "The formation energy is relative to hcp Cd, graphite and H₂ molecules.", "Our list of phases has no other structure of this formula, so none was compared.", "In a crystal of molecules, the gap in r²SCAN+rVV10 was typically 35 to 45% narrower than by G₀W₀ in our tests."], "caution": "Some of these results are doubtful; see the notes after them.", "structure": {"cell": {"a": 6.894, "b": 7.399, "c": 7.932, "beta": 117.95}, "sites": [["Cd", "4e", 0.2448, 0.0932, 0.0145], ["C", "4e", 0.0483, 0.1945, 0.3338], ["C", "4e", 0.447, 0.6159, 0.6985], ["H", "4e", 0.0434, 0.7435, 0.3127], ["H", "4e", 0.0674, 0.6425, 0.12], ["H", "4e", 0.1567, 0.0841, 0.3396], ["H", "4e", 0.3931, 0.646, 0.8051], ["H", "4e", 0.3822, 0.0704, 0.7269], ["H", "4e", 0.4363, 0.74, 0.6198]], "relaxed_in": "r²SCAN+rVV10", "before_relaxation": {"source": "a measured one from the Crystallography Open Database", "space_group": "P2_1/c", "cell": {"a": 7.483, "b": 7.711, "c": 8.083, "beta": 120.57}, "sites": [["Cd", "4e", 0.2452, 0.116, 0.0112], ["C", "4e", 0.0402, 0.1911, 0.3191], ["C", "4e", 0.4445, 0.5791, 0.7028], ["H", "4e", 0.0241, 0.7334, 0.3104], ["H", "4e", 0.0648, 0.6656, 0.1496], ["H", "4e", 0.1173, 0.0877, 0.331], ["H", "4e", 0.3986, 0.6104, 0.7902], ["H", "4e", 0.4162, 0.0355, 0.7262], ["H", "4e", 0.4405, 0.6794, 0.6305]]}}, "values": {"formation_energy_eV_per_atom": -0.022, "energy_above_hull_meV_per_atom": 193, "cohesive_energy_eV_per_atom": 3.44, "band_gap_eV": 4.01, "gap_is_direct": false, "least_direct_gap_eV": 4.07, "density_g_per_cm3": 2.65, "volume_Å3_per_atom": 9.93, "magnetic_order": "none", "covalent_groups_of_non_metals_per_formula_unit": {"CH3": 2}, "dimensions_of_bonding": 0, "is_polar": false, "nearest_neighbours_Å": {"C–H": 1.09, "Cd–C": 2.13}, "neighbours": {"Cd": "2 C at 2.13 and 2.14 Å (179° apart) [1 more C at 3.13 Å]", "C1 and C2": "3 H at 1.09 Å and 1 Cd at 2.13 to 2.14 Å", "H1, H2, H3, H4, H5 and H6": "1 C at 1.09 Å"}, "shortest_distances_of_other_pairs_Å": {"Cd–Cd": 3.55}, "lowest_mixture_of_other_formulas": [{"formula": "CH4", "space_group": "I-43m", "share_of_atoms": 0.833, "formation_energy_eV_per_atom": -0.258, "structure_is_from": "the Materials Project"}, {"formula": "Cd", "share_of_atoms": 0.111}, {"formula": "C", "share_of_atoms": 0.056}], "energy_above_that_mixture_meV_per_atom": 193}, "measured": ["Measured at 150 K: a = 7.483 Å, b = 7.711 Å, c = 8.083 Å and β = 120.57° (Hanke et al., Chemical Communications, 2016; COD 7119153). The relaxed volume is 11.0% smaller. In the measured cell, the relaxed fractional coordinates put every atom but H within 0.29 Å of its measured place, and every H within 0.48 Å. A measured place of H is often rough, above all where it was found with X-rays, which hardly see H and put it too near the atom that it is bonded to.", "Measured: volume 11.16 Å³/atom (150 K, diffraction)."], "notes_on_the_results": {"notes": ["DFT reaches this structure both by itself and after a learned potential has taken the relaxation's first steps. No distortion of lower symmetry was looked for, except any that an order of spins or orbitals brings, so the crystal may be unstable against one.", "Its volume ends 11% smaller and its cell's a ends 8% shorter than in the measured structure from which it began. The calculation leaves out thermal and zero-point expansion.", "The strongest bonds, judged by their lengths, form separate CdC₂H₆ groups, and the shortest contact between those is H–H at 2.46 Å. Between atoms other than H it is Cd–C at 3.13 Å.", "No moments survive from a start with parallel spins.", "The band gap is indirect, from a point near k = (0.44, 0.17, −0.18) to Γ. The least direct gap lies at a point near k = (0.33, 0, −0.04). Here k is in the reciprocal axes of the conventional cell."]}, "run_times": {"relaxation_and_ground_state": ["The learned potential PET-MAD, first guess at the structure, which DFT may not use (36 atoms): 27 s on 4 vCPUs (AMD EPYC).", "r²SCAN+rVV10 single point, 2 runs (36 atoms, spin-polarised): 8 s (3×3×3 k-mesh) and 9 s (24 k-points) on 16 vCPUs (AMD EPYC).", "r²SCAN+rVV10 relaxation, 4 runs (36 atoms): from 7 s (20 k-points, 2 steps) to 18 s (16 k-points, 11 steps) on 16 vCPUs (AMD EPYC), summing to 52 s.", "r²SCAN+rVV10 single point with band energies, 2 runs (36 atoms, 36 k-points): 8 s (bands at 75 k-points) and 10 s (bands at 52 k-points) on 16 vCPUs (AMD EPYC).", "Together these used 25 vCPU-minutes."]}}